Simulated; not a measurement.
{"formula": "In2BrCl", "space_group": "Amm2", "property": "band gap", "method": {"name": "HSE06, without phonons or spin–orbit coupling, but for the values that name the coupling", "program": "dft", "known_error": "In our tests on 31 oxides and halides of Zn, Cd, Ga, In, Ge, Sn or Sb, HSE06's gap was nearly always narrower than the measured one, by 0.55 eV on average."}, "notes": ["HSE06's band edges were sought on its k-mesh, at points where the ground state's bands lie at or near their edges, and where its own levels pointed to a narrower gap. So a place that symmetry doesn't fix is usually taken from those bands, and is only rough.", "Coordinates of k are in the reciprocal axes of the conventional cell."], "values": {"band_gap_eV": 1.28, "gap_type": "indirect", "valence_top_at": "near k = (0, 0.53, 0)", "conduction_bottom_at": "near k = (0.33, 0, 1)", "least_direct_gap_eV": 1.69, "least_direct_gap_at": "near k = (0, 0.46, 0)", "band_gap_with_spin_orbit_eV": 1.23}, "structure": {"cell": {"a": 4.474, "b": 4.395, "c": 12.1}, "sites": [["In", "2a", 0, 0, 0], ["In", "2b", 0.5, 0, 0.212], ["Br", "2a", 0, 0, 0.7558], ["Cl", "2b", 0.5, 0, 0.4452]], "relaxed_in": "r²SCAN+rVV10", "starting_structure": "a calculated one from the Open Quantum Materials Database"}, "ground_state": {"method": "r²SCAN+rVV10", "program": "dft", "energy_above_hull_meV_per_atom": 11, "band_gap_eV": 1.04, "magnetic_order": "none"}, "notes_on_the_results": {"notes": ["The gap with spin–orbit coupling is HSE06's, less the 0.05 eV that the coupling takes from the gap in r²SCAN on this structure."]}, "run_times": {"this_property": ["HSE06 single point with band energies (4 atoms, 144 k-points, bands at 4 k-points): 28 s on 16 vCPUs (Intel Xeon).", "r²SCAN single point, 2 runs (4 atoms): 7 s (72 k-points) and 10 s (324 k-points) on 4 vCPUs (Intel Xeon).", "r²SCAN single point with band energies, 3 runs (4 atoms, 72 k-points): from 5 s (bands at 20 k-points) to 10 s (bands at 106 k-points) on 4 vCPUs (Intel Xeon), summing to 23 s.", "r²SCAN+SOC single point with band energies (4 atoms, 72 k-points, with a search for the band edges over many further k-points): 4 s on 16 vCPUs (AMD EPYC).", "Together these used 11 vCPU-minutes.", "Of these, the runs added for a study of the band edges with spin–orbit coupling (methods run: r²SCAN, r²SCAN+SOC) used 3.7 vCPU-minutes.", "A calculation may also rest on runs that weren't added for it."]}}